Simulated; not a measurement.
{"material": "amorphous SiO₂/largely crystalline HfO₂ with an oxide layer of 75% Ce and 25% Tc", "family": "dipole layers between amorphous silica and largely crystalline hafnia", "design": {"dopant": "Ce", "codopant": "Tc", "share": 25}, "added_cations_1e14_per_cm2": {"Ce": 5.44, "Tc": 1.81}, "method": "Learned potentials made this structure. NEP89 quenched the two films, and PET-MAD relaxed them, and then, with every mass set to 25 u, melted the middle of the stack at 5000 K, held it at 3200 K for 4.5 ps, cooled it to 1400 K in 9 ps and then to 100 K, and relaxed it. r²SCAN at 500 eV (PAW, Γ point, dipole correction) then relaxed it for up to 12 steps, towards 0.12 eV/Å. Atoms tagged 0 stayed where the potentials put them, and those tagged 2 moved as one body. The undoped stacks' and crystalline oxides' values were calculated beforehand in the DFT code, with the same PAW files. A threshold shift is the vacuum step of a blank, which is the same stack with a layer of HfO₂, less this stack's. In trials with Tc alone, no chain of bonds joined the silica to the hafnia in 8 of 11 cells. The shift of such a cell is that of two separate faces with the oxide between them, and not of a bonded gate stack.", "check_against_measurements": "This method missed its check: for six elements, differences between mean shifts were 0.32 V off, where 0.25 was allowed and predicting no change gives 0.44. That supports a large change's direction, and not its size. The other quantities are unchecked. No measured shift was compared for Ce. No measured shift was compared for Tc.", "limits": "There is no silicon channel, gate metal or fixed charge, and the layer was put at the interface by hand. The potentials have no explicit long-range electrostatics. PET-MAD's energies favour large dipoles more than r²SCAN's do, so it probably exaggerates differences between layers. The slab's free faces can set its gap. The melt's height is fixed by an assumed volume for each oxide, which the added thickness mostly repeats.", "note": "This is one small glass. Its step scatters from glass to glass by 0.6 to 1.2 V, depending on the layer, so only the mean of many is a prediction. A state's shares are as the DFT code divides it among the atoms, and another division would give other shares.", "zero_of_the_shifts": "The blank only adds HfO₂ to HfO₂, which should shift nothing, yet its vacuum step lies 0.26 ± 0.05 V from that of the stack with no layer, for an unknown cause. So the zero of these shifts is unsure by about that much, and those from the blank were mostly more negative than the measured ones.", "threshold_shift_of_all_cells_V": {"mean": -0.52, "standard_error": 0.061, "cells": 114, "mean_from_the_stack_with_no_layer": -0.253}, "r2SCAN": {"vacuum_step_hafnia_less_silica_eV": 0.243, "slab_gap_eV": 0.515, "highest_filled_state_shares": {"O": 0.93, "Si": 0.0, "Hf": 0.05, "Ce": 0.02, "Tc": 0.0}, "lowest_empty_state_shares": {"O": 0.03, "Si": 0.0, "Hf": 0.0, "Ce": 0.96, "Tc": 0.0}, "threshold_shift_V": -1.903, "largest_force_left_eV_per_angstrom": 0.428, "dopants": {"Ce": {"effective_coordination_number": 3.75, "oxygen_bond_angstrom": 2.126, "share_of_its_oxygens_on_Si": 0.3, "share_of_its_oxygens_on_Hf": 0.61}, "Tc": {"effective_coordination_number": 3.94, "oxygen_bond_angstrom": 1.727, "share_of_its_oxygens_on_Si": 0.12, "share_of_its_oxygens_on_Hf": 0.12}}, "Si_O_Si_bridges": 44, "oxygens_on_one_Si": 9, "O_O_bonds": 0}, "structure_from_the_learned_potentials": {"cell_angstrom": [10.5, 10.5, 30.0], "elements": "O O O O O O Si O O O O Si O Si O O O O O O Si Si O O O Si O O Si Si O O Si O O O Si Si O O O Si O Si O Si O O O O O Si Si Si O O Si Si O Si O Si O Si O O O Si O O O Si O Hf Hf O O Hf O Hf Hf O O Hf O O Hf O O O O O Hf Hf Hf O O O O O O Hf O Hf O O O Hf O Hf O Hf Hf Hf O O Hf O O O O O O Hf O O O O O O O O Hf O O O Hf Hf O O Hf Hf O O Ce Tc O Ce Tc O O O Ce Ce O O O O O O O O Ce O O O O O Ce O O", "tags": "011100101001001010101011100101000010110010110100011001110010010011011101122211221122222221111111222122221222111221111121211112221121122121222111111111111111111111111111111", "positions_angstrom": [[5.513, 0.102, 5.385], [9.7, 0.538, 9.592], [10.465, 6.331, 11.975], [5.941, 7.288, 10.33], [1.048, 9.253, 6.149], [4.401, 6.578, 8.273], [4.326, 3.618, 9.558], [0.268, 1.223, 5.344], [2.359, 3.684, 17.814], [9.171, 1.807, 7.33], [7.974, 6.078, 5.216], [4.164, 4.844, 12.372], [6.774, 4.021, 6.194], [9.333, 6.546, 7.958], [1.59, 7.182, 14.404], [2.059, 8.61, 8.462], [9.604, 8.74, 10.946], [5.366, 3.629, 8.276], [9.383, 6.569, 9.551], [2.837, 3.448, 8.836], [4.944, 7.815, 9.223], [8.251, 4.642, 5.994], [4.108, 4.791, 10.621], [7.979, 6.704, 11.795], [7.027, 4.985, 10.05], [6.03, 10.327, 8.399], [4.247, 4.987, 6.231], [6.246, 0.253, 9.943], [10.263, 1.562, 8.482], [2.31, 8.785, 10.032], [8.074, 7.434, 7.403], [4.642, 2.486, 5.977], [9.298, 1.867, 5.71], [9.106, 3.44, 5.272], [9.972, 0.54, 12.239], [2.879, 0.58, 5.884], [5.484, 1.109, 11.178], [1.465, 6.051, 11.404], [4.71, 0.629, 7.858], [7.489, 8.835, 5.289], [3.953, 0.8, 11.639], [4.408, 0.924, 6.268], [1.873, 7.436, 10.751], [3.004, 1.978, 12.312], [7.22, 0.104, 7.346], [6.605, 6.084, 11.144], [5.75, 8.758, 8.162], [9.016, 5.047, 7.384], [2.831, 7.26, 6.328], [1.962, 2.496, 11.129], [1.417, 9.988, 10.638], [1.318, 0.357, 6.264], [1.547, 7.996, 7.055], [1.576, 3.436, 9.882], [2.618, 5.6, 12.435], [1.236, 4.94, 10.27], [7.268, 7.373, 5.969], [4.265, 6.544, 6.651], [4.184, 5.531, 19.27], [5.257, 3.793, 6.663], [1.049, 0.831, 7.801], [9.848, 2.022, 16.403], [5.643, 7.14, 6.009], [7.098, 10.354, 5.734], [5.281, 2.52, 10.324], [3.93, 8.799, 10.045], [0.276, 7.023, 7.337], [10.299, 10.223, 10.926], [5.691, 5.528, 12.345], [0.208, 2.968, 9.111], [8.124, 0.929, 5.072], [9.37, 7.161, 11.079], [5.345, 9.759, 15.032], [0.384, 1.906, 24.497], [0.385, 7.16, 24.496], [5.637, 3.059, 24.919], [2.392, 7.378, 20.695], [2.087, 3.221, 19.808], [9.138, 8.31, 24.92], [9.135, 9.746, 23.392], [1.797, 0.014, 17.826], [2.897, 1.16, 16.537], [2.129, 8.308, 24.922], [7.384, 7.162, 24.501], [7.384, 0.656, 22.911], [3.884, 0.656, 22.909], [2.134, 4.495, 23.399], [5.635, 8.31, 24.928], [9.135, 5.868, 24.869], [5.594, 10.45, 21.219], [1.53, 6.161, 18.195], [9.072, 8.309, 17.239], [7.442, 0.694, 20.714], [0.479, 4.63, 17.165], [5.505, 3.847, 19.171], [5.632, 4.791, 21.233], [7.388, 3.382, 23.104], [3.884, 5.908, 22.914], [0.388, 5.899, 22.916], [9.354, 3.053, 17.605], [0.386, 3.373, 23.107], [3.884, 7.158, 24.5], [5.632, 0.618, 24.866], [2.133, 9.743, 23.39], [6.936, 2.426, 19.697], [0.384, 8.623, 23.097], [2.137, 5.866, 24.87], [5.636, 4.499, 23.395], [8.953, 4.708, 21.254], [8.799, 3.476, 19.593], [2.198, 5.024, 15.779], [5.634, 9.747, 23.396], [9.138, 4.497, 23.398], [7.367, 6.106, 20.819], [4.142, 5.203, 14.134], [5.859, 7.434, 20.805], [0.469, 0.569, 20.78], [9.285, 1.883, 20.667], [2.132, 3.055, 24.927], [0.216, 4.325, 19.307], [3.885, 3.381, 23.11], [7.316, 4.942, 19.149], [2.131, 9.938, 21.358], [4.158, 6.504, 20.987], [9.768, 5.697, 16.042], [9.133, 0.616, 24.864], [3.885, 8.63, 23.111], [0.384, 0.649, 22.912], [2.298, 1.656, 13.686], [6.769, 7.35, 14.84], [7.383, 5.909, 22.916], [8.508, 3.996, 13.44], [9.045, 8.911, 19.104], [9.135, 3.058, 24.924], [5.633, 5.868, 24.868], [8.065, 9.98, 14.526], [7.385, 1.912, 24.493], [3.714, 0.627, 20.736], [7.384, 8.63, 23.11], [2.133, 0.613, 24.863], [3.883, 1.908, 24.495], [3.347, 5.514, 17.45], [7.562, 10.15, 19.081], [4.068, 2.544, 19.823], [7.688, 3.151, 9.392], [6.634, 8.999, 14.263], [1.534, 8.949, 16.597], [8.63, 5.842, 14.261], [3.226, 6.738, 14.542], [3.833, 7.116, 16.14], [0.61, 2.945, 15.87], [9.426, 7.704, 14.038], [0.706, 6.306, 20.455], [2.889, 2.814, 15.536], [3.99, 7.835, 13.532], [8.701, 1.946, 15.283], [6.477, 1.27, 12.4], [10.385, 0.536, 16.735], [9.124, 9.915, 21.237], [4.861, 4.112, 17.276], [8.965, 7.204, 20.142], [2.041, 1.915, 21.29], [8.427, 1.805, 13.216], [3.349, 10.272, 19.012], [4.018, 3.235, 12.663], [0.386, 9.625, 19.245], [1.073, 1.586, 19.035], [8.464, 2.689, 11.004], [10.242, 8.851, 15.657], [6.339, 8.973, 12.6], [2.189, 4.753, 21.197]]}, "structure_after_r2SCAN": {"cell_angstrom": [10.5, 10.5, 30.0], "elements": "O O O O O O Si O O O O Si O Si O O O O O O Si Si O O O Si O O Si Si O O Si O O O Si Si O O O Si O Si O Si O O O O O Si Si Si O O Si Si O Si O Si O Si O O O Si O O O Si O Hf Hf O O Hf O Hf Hf O O Hf O O Hf O O O O O Hf Hf Hf O O O O O O Hf O Hf O O O Hf O Hf O Hf Hf Hf O O Hf O O O O O O Hf O O O O O O O O Hf O O O Hf Hf O O Hf Hf O O Ce Tc O Ce Tc O O O Ce Ce O O O O O O O O Ce O O O O O Ce O O", "tags": "011100101001001010101011100101000010110010110100011001110010010011011101122211221122222221111111222122221222111221111121211112221121122121222111111111111111111111111111111", "positions_angstrom": [[5.513, 0.102, 5.385], [9.671, 0.602, 9.659], [10.507, 6.432, 11.994], [6.004, 7.192, 10.264], [1.048, 9.253, 6.149], [4.401, 6.578, 8.273], [4.322, 3.625, 9.534], [0.268, 1.223, 5.344], [2.346, 3.605, 17.932], [9.171, 1.807, 7.33], [7.974, 6.078, 5.216], [4.157, 4.849, 12.421], [6.774, 4.021, 6.194], [9.333, 6.546, 7.958], [1.546, 7.105, 14.604], [2.059, 8.61, 8.462], [9.555, 8.764, 10.964], [5.366, 3.629, 8.276], [9.366, 6.587, 9.563], [2.837, 3.448, 8.836], [4.972, 7.792, 9.221], [8.251, 4.642, 5.994], [4.14, 4.768, 10.648], [7.974, 6.724, 11.838], [7.041, 4.784, 10.287], [6.03, 10.327, 8.399], [4.247, 4.987, 6.231], [6.271, 0.232, 9.935], [10.263, 1.562, 8.482], [2.332, 8.744, 10.028], [8.074, 7.434, 7.403], [4.642, 2.486, 5.977], [9.298, 1.867, 5.71], [9.106, 3.44, 5.272], [10.025, 0.526, 12.297], [2.879, 0.58, 5.884], [5.501, 1.068, 11.174], [1.475, 6.038, 11.428], [4.71, 0.629, 7.858], [7.489, 8.835, 5.289], [4.079, 0.759, 11.873], [4.408, 0.924, 6.268], [1.96, 7.349, 10.681], [3.058, 1.979, 12.377], [7.22, 0.104, 7.346], [6.621, 6.052, 11.204], [5.75, 8.758, 8.162], [9.016, 5.047, 7.384], [2.831, 7.26, 6.328], [2.06, 2.403, 11.122], [1.409, 9.925, 10.648], [1.318, 0.357, 6.264], [1.547, 7.996, 7.055], [1.604, 3.382, 9.915], [2.622, 5.608, 12.482], [1.218, 4.849, 10.39], [7.268, 7.373, 5.969], [4.265, 6.544, 6.651], [4.046, 5.32, 19.493], [5.257, 3.793, 6.663], [1.049, 0.831, 7.801], [9.876, 1.922, 16.612], [5.643, 7.14, 6.009], [7.098, 10.354, 5.734], [5.106, 2.394, 10.261], [3.958, 8.777, 10.052], [0.276, 7.023, 7.337], [10.307, 10.217, 10.966], [5.65, 5.602, 12.407], [0.248, 2.938, 9.121], [8.124, 0.929, 5.072], [9.361, 7.166, 11.103], [5.29, 10.26, 14.858], [0.386, 1.847, 24.692], [0.387, 7.102, 24.69], [5.639, 3.0, 25.113], [2.365, 7.283, 20.848], [2.135, 3.164, 19.986], [9.14, 8.252, 25.115], [9.137, 9.687, 23.586], [1.843, -0.06, 18.065], [2.833, 1.079, 16.683], [2.131, 8.25, 25.116], [7.386, 7.103, 24.695], [7.386, 0.598, 23.105], [3.886, 0.598, 23.103], [2.136, 4.436, 23.593], [5.637, 8.251, 25.122], [9.137, 5.809, 25.064], [5.607, 10.393, 21.41], [1.5, 6.078, 18.302], [9.106, 8.255, 17.381], [7.453, 0.615, 20.907], [0.461, 4.553, 17.358], [5.526, 3.77, 19.374], [5.64, 4.705, 21.407], [7.39, 3.324, 23.299], [3.886, 5.849, 23.108], [0.39, 5.84, 23.11], [9.385, 2.918, 17.822], [0.388, 3.315, 23.301], [3.886, 7.1, 24.694], [5.634, 0.56, 25.06], [2.135, 9.685, 23.585], [6.955, 2.351, 19.897], [0.386, 8.564, 23.292], [2.139, 5.807, 25.065], [5.638, 4.44, 23.589], [8.98, 4.666, 21.432], [8.812, 3.398, 19.807], [2.237, 4.965, 15.9], [5.636, 9.688, 23.591], [9.14, 4.438, 23.592], [7.352, 6.048, 21.012], [4.128, 5.14, 14.197], [5.805, 7.312, 20.919], [0.472, 0.51, 20.979], [9.293, 1.828, 20.886], [2.134, 2.997, 25.121], [0.225, 4.255, 19.483], [3.887, 3.323, 23.304], [7.326, 4.868, 19.341], [2.136, 9.892, 21.534], [4.107, 6.378, 21.168], [9.611, 5.521, 16.274], [9.135, 0.557, 25.059], [3.887, 8.571, 23.306], [0.386, 0.591, 23.107], [2.305, 1.691, 13.732], [6.542, 7.729, 14.6], [7.385, 5.85, 23.111], [8.334, 4.011, 13.765], [9.054, 8.854, 19.271], [9.137, 2.999, 25.118], [5.635, 5.809, 25.063], [7.968, 10.116, 14.155], [7.387, 1.854, 24.688], [3.735, 0.569, 20.937], [7.386, 8.572, 23.304], [2.135, 0.555, 25.057], [3.885, 1.85, 24.689], [3.344, 5.431, 17.623], [7.571, 10.075, 19.266], [4.089, 2.46, 19.998], [7.704, 2.84, 10.108], [6.418, 9.352, 13.993], [1.602, 8.836, 16.837], [8.283, 5.908, 14.706], [3.19, 6.641, 14.708], [3.861, 7.007, 16.288], [0.573, 2.879, 15.992], [9.293, 7.574, 14.351], [0.648, 6.207, 20.712], [2.859, 2.732, 15.675], [3.918, 7.778, 13.704], [8.72, 1.796, 15.489], [6.8, 1.662, 11.961], [10.436, 0.442, 16.9], [9.133, 9.849, 21.414], [4.908, 4.09, 17.459], [8.95, 7.153, 20.322], [2.042, 1.881, 21.469], [8.666, 1.968, 13.414], [3.405, 10.222, 19.196], [4.075, 3.232, 12.674], [0.388, 9.574, 19.42], [1.11, 1.523, 19.222], [9.068, 3.012, 11.348], [10.37, 8.762, 15.844], [6.023, 9.435, 12.329], [2.177, 4.688, 21.399]]}, "run_times": ["melt and quench of 2 cells with the learned potential PET-MAD, 64 runs (171 atoms): 2,659 to 7,281 s each on 4 vCPUs (AMD EPYC, Intel Xeon).", "r²SCAN relaxation, 127 runs (171 atoms): 703 to 15,956 s each on 16 vCPUs (AMD EPYC, Intel Xeon).", "HSE06 single point, 4 runs (171 atoms): 905 to 3,491 s each on 16 vCPUs (AMD EPYC, Intel Xeon).", "r²SCAN relaxation, with no result as it passed its time limit: 21,604 s on 16 vCPUs (AMD EPYC)."]}